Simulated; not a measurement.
{"formula": "Li2Mn2Si4O11", "space_group": "P-1", "property": "relaxed structure and formation energy", "method": {"name": "r²SCAN+U (U = 1.7 eV on Mn)", "program": "dft", "known_error": "On oxides and halides with a U in our tests, it missed measured formation enthalpies by 0.03 eV per atom and volumes by 1% on average. Its competing phases and elements may have used any of our builds. Put on one zero, their energies agreed within 0.13 meV per atom in nine of ten, but about one magnetic run in fifty ended in another state."}, "notes": ["A learned potential took the relaxation's first steps, and DFT finished it. No distortion of lower symmetry was looked for, except any that an order of spins or orbitals brings, so the crystal may be unstable against one.", "The hull is built from a list of measured and predicted phases of these elements, in the same method. Most of those were relaxed by a learned potential and then loosely by DFT, which in a few left the potential's cell as it was.", "The energies of the metals with a U, and of O₂, F₂ and Cl₂, each have a shift that is fitted to measured formation enthalpies.", "A label such as Li1 counts that element's sites, in the structure's order.", "The formation energy is relative to bcc Li, Mn's fitted energy, diamond Si and O₂'s fitted energy.", "The relaxed crystal is itself among the listed phases, one from the Materials Project.", "In our tests on oxides of divalent Mn or Ni, the gap in r²SCAN with a U was mostly too narrow, by up to 1.8 eV.", "r²SCAN+U can choose the wrong magnetic order, or give one to a crystal that really has none."], "caution": "Some of these results are doubtful; see the notes after them.", "structure": {"cell": {"a": 6.986, "b": 7.52, "c": 8.846, "alpha": 100.18, "beta": 100.77, "gamma": 103.27}, "sites": [["Li", "2i", 0.1005, 0.2886, 0.1955], ["Li", "2i", 0.3793, 0.766, 0.846], ["Mn", "2i", 0.1264, 0.882, 0.603], ["Mn", "2i", 0.3826, 0.1296, 0.3912], ["Si", "2i", 0.0289, 0.7252, 0.2274], ["Si", "2i", 0.2553, 0.1124, 0.9672], ["Si", "2i", 0.2596, 0.4716, 0.6028], ["Si", "2i", 0.4651, 0.7307, 0.2284], ["O", "2i", 0.0841, 0.9114, 0.3665], ["O", "2i", 0.0997, 0.2441, 0.935], ["O", "2i", 0.0968, 0.4544, 0.7181], ["O", "2i", 0.1767, 0.9073, 0.8502], ["O", "2i", 0.1793, 0.315, 0.4392], ["O", "2i", 0.2204, 0.6596, 0.183], ["O", "2i", 0.3078, 0.1285, 0.1525], ["O", "2i", 0.3167, 0.6892, 0.5969], ["O", "2i", 0.4389, 0.0837, 0.6316], ["O", "2i", 0.4605, 0.4416, 0.7159], ["O", "2i", 0.4716, 0.2296, 0.9339]], "relaxed_in": "r²SCAN+U (U = 1.7 eV on Mn)", "before_relaxation": {"source": "a calculated one from the Materials Project", "space_group": "P-1", "cell": {"a": 7.055, "b": 7.643, "c": 8.953, "alpha": 100.06, "beta": 100.85, "gamma": 104.11}, "sites": [["Li", "2i", 0.1087, 0.2826, 0.1939], ["Li", "2i", 0.3653, 0.7557, 0.8502], ["Mn", "2i", 0.129, 0.8806, 0.6027], ["Mn", "2i", 0.3828, 0.1271, 0.3887], ["Si", "2i", 0.0237, 0.7251, 0.2264], ["Si", "2i", 0.2596, 0.1145, 0.9656], ["Si", "2i", 0.2656, 0.4706, 0.6011], ["Si", "2i", 0.46, 0.7282, 0.232], ["O", "2i", 0.084, 0.9102, 0.3663], ["O", "2i", 0.1003, 0.2416, 0.9362], ["O", "2i", 0.1118, 0.4536, 0.7234], ["O", "2i", 0.1785, 0.909, 0.8498], ["O", "2i", 0.1786, 0.3133, 0.438], ["O", "2i", 0.2138, 0.6574, 0.1839], ["O", "2i", 0.3145, 0.1325, 0.1507], ["O", "2i", 0.3168, 0.6876, 0.5957], ["O", "2i", 0.4412, 0.0842, 0.6304], ["O", "2i", 0.4722, 0.4429, 0.7078], ["O", "2i", 0.4743, 0.2363, 0.9305]]}}, "values": {"formation_energy_eV_per_atom": -2.799, "energy_above_hull_meV_per_atom": 9, "band_gap_eV": 3.55, "gap_is_direct": false, "least_direct_gap_eV": 3.73, "density_g_per_cm3": 3.16, "volume_Å3_per_atom": 11.38, "magnetic_order": "antiferromagnetic", "kind_of_order_is_decided_in_this_method": false, "net_moment_μB_per_formula_unit": 0.0, "dimensions_of_bonding": 3, "is_polar": false, "nearest_neighbours_Å": {"Si–O": 1.59, "Li–O": 1.96, "Mn–O": 2.08}, "neighbours": {"Li1": "6 O (4 at 2.07 to 2.27 and 2 at 2.70 to 2.75 Å) and 1 Si at 2.75 Å [1 more O at 3.13 Å]", "Li2": "6 O (4 at 1.96 to 2.14 and 2 at 2.60 to 2.74 Å) and 2 Si at 2.63 and 2.65 Å", "Mn1 and Mn2": "6 O at 2.08 to 2.39 Å [MnO₆ octahedron, uneven bonds, angles 77 to 108°]", "Si1, Si2, Si3 and Si4": "4 O at 1.59 to 1.67 Å [SiO₄ tetrahedron, angles 102 to 119°]", "O1 and O9": "1 Si at 1.61 Å and 3 Mn at 2.12 to 2.39 Å", "O2": "2 Si at 1.63 and 1.65 Å (132° apart) and 1 Li at 2.27 Å", "O3": "2 Si at 1.64 and 1.66 Å (132° apart) and 2 Li at 2.60 and 2.70 Å", "O4 and O7": "1 Si at 1.59 to 1.61 Å, 2 Li at 1.96 to 2.14 Å and 1 Mn at 2.08 to 2.12 Å", "O5 and O8": "1 Si at 1.61 Å, 1 Li at 2.08 to 2.11 Å and 2 Mn at 2.18 to 2.25 Å", "O6 and O10": "2 Si at 1.62 to 1.65 Å (138 to 140° apart) and 1 Li at 2.74 to 2.75 Å", "O11": "2 Si at 1.64 and 1.67 Å (132° apart) and 1 Li at 2.02 Å"}, "shortest_distances_of_other_pairs_Å": {"Li–Mn": 2.87, "Si–Si": 3.0, "Mn–Si": 3.21, "Li–Li": 3.22, "Mn–Mn": 3.31}, "lowest_mixture_of_other_formulas": [{"formula": "MnSiO3", "space_group": "P-1", "share_of_atoms": 0.526, "formation_energy_eV_per_atom": -2.711, "structure_is_from": "the Materials Project"}, {"formula": "Li2Si2O5", "space_group": "Ccc2", "share_of_atoms": 0.474, "formation_energy_eV_per_atom": -2.916, "structure_is_from": "the Materials Project"}], "energy_above_that_mixture_meV_per_atom": 9}, "notes_on_the_results": {"notes": ["The lowest orders that were compared lie within 1 meV per magnetic atom of each other, so in this method the crystal would order only below about 10 K, if at all, unless other pairs of spins couple more strongly.", "Through its 6 O, Li1 shares edges with 1 Li, 2 Mn and 2 Si, and corners with 1 Li (Li–O–Li 127°) and 5 Si. Through its 6 O, Li2 shares a face with 1 Si, edges with 1 Li, 2 Mn and 1 Si, and corners with 1 Li (Li–O–Li 127°) and 4 Si. Through its 6 O, each Mn shares edges with 2 Li and 4 Mn, and corners with 6 Si. Through its 4 O, each Si shares a face with 0 to 1 Li, edges with 0 to 2 Li, and corners with 2 to 3 Li, 2 to 4 Mn and 2 to 3 Si (Si–O–Si 132 to 140°).", "Learned potentials relaxed some other structures of this formula and put them higher, and DFT didn't calculate them, so one may still be lower.", "The magnetic order is undecided, since the lowest states are too close to rank with confidence.", "The gap depends on the order: in r²SCAN+U and on the same k-points, another state, with a net moment of 5.0 μB per formula unit, has a gap that is 0.09 eV narrower.", "Occupations of the d shells' natural orbitals, out of 1 for each spin, with U = 1.7 eV on Mn: Mn1, majority 1.00 × 3, 0.99 × 2 and minority 0.09, 0.07, 0.03, 0.02 × 2; Mn2, majority 1.00 × 3, 0.99 × 2 and minority 0.09, 0.07, 0.03 × 2, 0.02.", "The band gap is indirect, from the zone-boundary point k = (0.5, 0, −0.5) to Γ. The least direct gap lies at Γ. Here k is in the reciprocal axes of the conventional cell."]}, "run_times": {"relaxation_and_ground_state": ["The learned potential PET-OMat, first guess at the structure, which DFT may not use (38 atoms): 18 s on 4 vCPUs (AMD EPYC).", "r²SCAN+U single point, 21 runs (spin-polarised): from 6 s (38 atoms, 18 k-points, light settings) to 57 s (38 atoms, 112 k-points) on 16 vCPUs, summing to 7.8 min.", "r²SCAN+U single point, 22 runs (spin-polarised, light settings): from 17 s (38 atoms, 24 k-points) to 87 s (76 atoms, 9 k-points) on 4 vCPUs, summing to 15 min.", "r²SCAN+U single point, 2 runs (38 atoms, 112 k-points, spin-polarised): 5 to 6 s each on one H100 GPU.", "r²SCAN+U relaxation (38 atoms, 30 k-points, spin-polarised, 7 steps): 49 s on 16 vCPUs (AMD EPYC).", "r²SCAN+U single point with band energies (38 atoms, 112 k-points, bands at 91 k-points, spin-polarised): 2.5 min on 16 vCPUs (Intel Xeon).", "r²SCAN+U single point with band energies (38 atoms, 112 k-points, bands at 29 k-points, spin-polarised): 6 s on one H100 GPU.", "Together these used 3.9 vCPU-hours and 17 s of an H100."]}}